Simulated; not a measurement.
{"material": "Pt(001) on VSi-ended V₃Si(001) (A15 structure)", "family": "metal films on ceramics with which they would react", "design": {"metal": "Pt(001)", "substrate": "V3Si(001):VSi"}, "interface": "Pt(001) on VSi-ended V₃Si(001) (A15 structure)", "metal_structure": "fcc", "model": "A clean film on a clean face, at 0 K. It is strained to a common cell with at least six of its atoms to a layer, and never to a smaller one or a multiple of that, even where the two lattices match, so it usually meets the face at many different sites. The work of adhesion is the work to part them, or twice the metal's surface energy if that is less. The contact angle follows from it by the Young–Dupré equation.", "method": "r²SCAN+rVV10 with PAW at 450 eV, in the DFT code. The learned potential PET-MAD searched for the face's reconstruction and the film's placing, and DFT relaxed the lowest that it found, with the ceramic's lower half held and the film's outer layers rigid. There is no dipole correction. Each material's crystal and surface energy, and an insulator's band edges, were calculated once beforehand, and aren't among this design's timed runs.", "check_against_measurements": {"summary": "This method failed its check. On 45 pairs that would react, changes in the work of adhesion were 1.3 J/m² from those of liquid drops, mostly read at second hand, where 0.45 was allowed and predicting none gives 0.94. Under half of the large changes had the right sign. The drops' works were divided by 0.78, for temperature. A real drop lies on the products of its reaction, while this film lies on the unreacted crystal. The angle was not scored, and the height and any barrier are unchecked.", "properties": {}}, "warnings": ["This face's ending names its highest atoms, or an ionic crystal's highest cation, which needn't make up its whole outer plane."], "caution": "Some of these results are doubtful; see the notes after them.", "work_of_adhesion_J_per_m2": 5.0, "work_to_part_J_per_m2": 5.21, "work_to_part_before_sides_relax_J_per_m2": 5.91, "work_to_part_by_PET_MAD_J_per_m2": 4.56, "given_back_as_sides_relax_J_per_m2": {"film": 0.56, "ceramic": 0.13}, "contact_angle_degrees": 0, "metal_surface_energy_J_per_m2": 2.5, "ceramic_surface_energy_mean_of_both_faces_J_per_m2": 2.97, "first_layer_above_highest_ceramic_atom_angstrom": 1.86, "first_layer_to_nearest_ceramic_atom": {"Pt–V": {"least_angstrom": 2.34, "mean_angstrom": 2.52, "film_atoms": 13, "film_atoms_near_the_least": 11, "near_means_within_angstrom": 0.35}, "Pt–Si": {"least_angstrom": 2.28, "mean_angstrom": 2.69, "film_atoms": 13, "film_atoms_near_the_least": 7, "near_means_within_angstrom": 0.35}}, "in_the_top_angstrom_of_a_cell_of_the_bare_face": "1 Si and 3 V", "area_angstrom2": 109.0, "film_principal_strains": [0.043, 0.043], "angle_as_laid_between_film_shortest_in_plane_bond_and_face_shortest_repeat_degrees": 29.7, "k_mesh": [3, 3, 1], "crystals": ["V₃Si is indexed in Pm-3n, with a = 4.668 Å, as DFT relaxed it. It started from the Crystallography Open Database's entry 2300555, which PET-MAD relaxed first."], "structure_relaxed_by_PET_MAD": {"cell_angstrom": [[4.668, 9.337, 0.0], [-9.337, 4.668, 0.0], [0.0, 0.0, 26.79]], "elements": ["V", "V", "V", "V", "V", "V", "V", "V", "V", "V", "Si", "Si", "Si", "Si", "Si", "V", "V", "V", "V", "V", "V", "V", "V", "V", "V", "V", "V", "V", "V", "V", "Si", "Si", "Si", "Si", "Si", "V", "V", "V", "V", "V", "V", "V", "V", "V", "V", "V", "V", "V", "V", "V", "Si", "Si", "Si", "Si", "Si", "V", "V", "V", "V", "V", "V", "V", "V", "V", "V", "V", "V", "V", "V", "V", "Si", "Si", "Si", "Si", "Si", "V", "V", "V", "V", "V", "Pt", "Pt", "Pt", "Pt", "Pt", "Pt", "Pt", "Pt", "Pt", "Pt", "Pt", "Pt", "Pt", "Pt", "Pt", "Pt", "Pt", "Pt", "Pt", "Pt", "Pt", "Pt", "Pt", "Pt", "Pt", "Pt", "Pt", "Pt", "Pt", "Pt", "Pt", "Pt", "Pt", "Pt", "Pt", "Pt", "Pt", "Pt", "Pt", "Pt", "Pt", "Pt", "Pt", "Pt", "Pt", "Pt", "Pt", "Pt", "Pt", "Pt", "Pt", "Pt"], "positions_angstrom": [[2.335, 10.563, 13.516], [-2.305, 5.836, 13.56], [-2.51, 10.465, 13.408], [-6.921, 5.834, 13.638], [2.398, 5.865, 13.484], [-2.16, 3.536, 13.403], [-2.359, 8.168, 13.561], [-6.982, 3.446, 13.502], [-7.081, 8.153, 13.489], [2.27, 8.175, 13.611], [-4.576, 4.546, 13.506], [-4.764, 9.265, 13.537], [4.681, 9.324, 13.677], [0.085, 4.752, 13.52], [-0.083, 9.454, 13.527], [0.006, 11.666, 12.55], [-4.662, 6.935, 12.56], [-4.683, 11.687, 12.475], [0.021, 2.314, 12.488], [-0.002, 7.075, 12.553], [-3.473, 4.669, 11.248], [-3.512, 9.311, 11.248], [-8.168, 4.66, 11.328], [1.198, 4.675, 11.232], [1.171, 9.35, 11.284], [-1.153, 4.69, 11.238], [-1.186, 9.331, 11.255], [-5.832, 4.654, 11.28], [-5.86, 9.327, 11.238], [3.512, 9.344, 11.328], [-2.326, 2.331, 11.233], [-2.334, 7.001, 11.289], [-2.335, 11.668, 11.231], [-6.984, 6.969, 11.282], [2.32, 7.034, 11.272], [-4.664, 2.335, 10.133], [-4.664, 6.998, 10.138], [-4.681, 11.674, 10.113], [0.022, 2.333, 10.116], [0.0, 7.01, 10.136], [-2.334, 1.167, 8.934], [-2.334, 5.836, 8.934], [-2.334, 10.504, 8.934], [-7.003, 5.836, 8.934], [2.334, 5.836, 8.934], [-2.334, 3.501, 8.934], [-2.334, 8.17, 8.934], [-7.003, 3.501, 8.934], [-7.003, 8.17, 8.934], [2.334, 8.17, 8.934], [-4.668, 4.668, 8.934], [-4.668, 9.337, 8.934], [0.0, 0.0, 8.934], [0.0, 4.668, 8.934], [0.0, 9.337, 8.934], [-0.0, 11.671, 7.685], [-4.668, 7.002, 7.685], [-4.668, 11.671, 7.685], [-0.0, 2.334, 7.685], [-0.0, 7.002, 7.685], [-3.548, 4.669, 6.643], [-3.548, 9.337, 6.643], [-8.217, 4.669, 6.643], [1.12, 4.669, 6.643], [1.12, 9.337, 6.643], [-1.12, 4.668, 6.643], [-1.12, 9.336, 6.643], [-5.788, 4.668, 6.643], [-5.788, 9.336, 6.643], [3.548, 9.336, 6.643], [-2.334, 2.334, 6.595], [-2.334, 7.002, 6.595], [-2.334, 11.671, 6.595], [-7.002, 7.002, 6.595], [2.334, 7.002, 6.595], [0.0, 11.671, 5.5], [-4.668, 7.002, 5.5], [-4.668, 11.671, 5.5], [0.0, 2.334, 5.5], [0.0, 7.002, 5.5], [-1.904, 23.608, 15.707], [-5.738, 18.454, 15.555], [-8.229, 17.057, 15.323], [-4.442, 22.123, 15.374], [-6.983, 20.986, 15.769], [-9.513, 19.816, 15.398], [-12.058, 18.327, 15.71], [-5.769, 24.938, 15.324], [-8.242, 23.504, 15.566], [-10.808, 22.176, 15.641], [-4.399, 16.019, 15.06], [-9.596, 25.939, 15.039], [-3.156, 19.735, 15.655], [-4.653, 13.972, 17.519], [-3.656, 17.779, 17.419], [-6.142, 16.447, 17.419], [-2.521, 21.763, 17.479], [-5.024, 20.414, 17.539], [-7.629, 18.921, 17.48], [-10.061, 17.56, 17.411], [-3.909, 24.396, 17.394], [-6.335, 23.039, 17.474], [-8.944, 21.539, 17.547], [-11.453, 20.179, 17.483], [-7.843, 25.505, 17.427], [-10.324, 24.149, 17.419], [-1.957, 23.848, 19.327], [-5.548, 18.461, 19.327], [-8.062, 17.024, 19.327], [-4.471, 22.411, 19.327], [-6.984, 20.975, 19.327], [-9.498, 19.538, 19.327], [-12.012, 18.102, 19.327], [-5.907, 24.925, 19.327], [-8.421, 23.488, 19.327], [-10.934, 22.052, 19.327], [-4.111, 15.947, 19.327], [-9.857, 26.002, 19.327], [-3.034, 19.897, 19.327], [-4.65, 13.972, 21.29], [-3.573, 17.922, 21.29], [-6.086, 16.486, 21.29], [-2.495, 21.872, 21.29], [-5.009, 20.436, 21.29], [-7.523, 19.0, 21.29], [-10.037, 17.563, 21.29], [-3.932, 24.386, 21.29], [-6.446, 22.95, 21.29], [-8.959, 21.513, 21.29], [-11.473, 20.077, 21.29], [-7.882, 25.464, 21.29], [-10.396, 24.027, 21.29]]}, "structure_relaxed_by_DFT": {"cell_angstrom": [[4.668, 9.337, 0.0], [-9.337, 4.668, 0.0], [0.0, 0.0, 26.79]], "elements": ["V", "V", "V", "V", "V", "V", "V", "V", "V", "V", "Si", "Si", "Si", "Si", "Si", "V", "V", "V", "V", "V", "V", "V", "V", "V", "V", "V", "V", "V", "V", "V", "Si", "Si", "Si", "Si", "Si", "V", "V", "V", "V", "V", "V", "V", "V", "V", "V", "V", "V", "V", "V", "V", "Si", "Si", "Si", "Si", "Si", "V", "V", "V", "V", "V", "V", "V", "V", "V", "V", "V", "V", "V", "V", "V", "Si", "Si", "Si", "Si", "Si", "V", "V", "V", "V", "V", "Pt", "Pt", "Pt", "Pt", "Pt", "Pt", "Pt", "Pt", "Pt", "Pt", "Pt", "Pt", "Pt", "Pt", "Pt", "Pt", "Pt", "Pt", "Pt", "Pt", "Pt", "Pt", "Pt", "Pt", "Pt", "Pt", "Pt", "Pt", "Pt", "Pt", "Pt", "Pt", "Pt", "Pt", "Pt", "Pt", "Pt", "Pt", "Pt", "Pt", "Pt", "Pt", "Pt", "Pt", "Pt", "Pt", "Pt", "Pt", "Pt", "Pt", "Pt", "Pt"], "positions_angstrom": [[2.348, 10.549, 13.484], [-2.339, 5.831, 13.562], [-2.482, 10.493, 13.4], [-6.95, 5.821, 13.6], [2.39, 5.869, 13.471], [-2.193, 3.509, 13.394], [-2.331, 8.164, 13.566], [-7.007, 3.443, 13.482], [-7.072, 8.148, 13.478], [2.29, 8.18, 13.585], [-4.592, 4.538, 13.474], [-4.737, 9.274, 13.491], [4.674, 9.328, 13.597], [0.058, 4.739, 13.482], [-0.076, 9.452, 13.489], [-0.002, 11.663, 12.535], [-4.675, 6.93, 12.556], [-4.684, 11.678, 12.443], [0.013, 2.322, 12.455], [0.004, 7.074, 12.546], [-3.484, 4.673, 11.246], [-3.514, 9.319, 11.257], [-8.175, 4.67, 11.296], [1.19, 4.668, 11.234], [1.17, 9.343, 11.284], [-1.158, 4.681, 11.251], [-1.185, 9.329, 11.251], [-5.841, 4.66, 11.281], [-5.861, 9.334, 11.237], [3.51, 9.335, 11.298], [-2.338, 2.33, 11.199], [-2.336, 7.001, 11.27], [-2.334, 11.669, 11.198], [-6.99, 6.973, 11.254], [2.321, 7.031, 11.246], [-4.67, 2.334, 10.112], [-4.67, 7.004, 10.122], [-4.684, 11.666, 10.097], [0.016, 2.34, 10.101], [-0.001, 7.0, 10.12], [-2.334, 1.167, 8.934], [-2.334, 5.836, 8.934], [-2.334, 10.504, 8.934], [-7.003, 5.836, 8.934], [2.334, 5.836, 8.934], [-2.334, 3.501, 8.934], [-2.334, 8.17, 8.934], [-7.003, 3.501, 8.934], [-7.003, 8.17, 8.934], [2.334, 8.17, 8.934], [-4.668, 4.668, 8.934], [-4.668, 9.337, 8.934], [0.0, 0.0, 8.934], [0.0, 4.668, 8.934], [0.0, 9.337, 8.934], [-0.0, 11.671, 7.685], [-4.668, 7.002, 7.685], [-4.668, 11.671, 7.685], [-0.0, 2.334, 7.685], [-0.0, 7.002, 7.685], [-3.548, 4.669, 6.643], [-3.548, 9.337, 6.643], [-8.217, 4.669, 6.643], [1.12, 4.669, 6.643], [1.12, 9.337, 6.643], [-1.12, 4.668, 6.643], [-1.12, 9.336, 6.643], [-5.788, 4.668, 6.643], [-5.788, 9.336, 6.643], [3.548, 9.336, 6.643], [-2.334, 2.334, 6.595], [-2.334, 7.002, 6.595], [-2.334, 11.671, 6.595], [-7.002, 7.002, 6.595], [2.334, 7.002, 6.595], [0.0, 11.671, 5.5], [-4.668, 7.002, 5.5], [-4.668, 11.671, 5.5], [0.0, 2.334, 5.5], [0.0, 7.002, 5.5], [-2.016, 23.634, 15.711], [-5.714, 18.448, 15.54], [-8.187, 17.001, 15.354], [-4.462, 22.125, 15.333], [-6.99, 20.983, 15.772], [-9.51, 19.816, 15.351], [-11.964, 18.317, 15.715], [-5.8, 24.968, 15.354], [-8.274, 23.506, 15.545], [-10.818, 22.182, 15.625], [-4.424, 15.935, 15.061], [-9.561, 26.03, 15.041], [-3.154, 19.74, 15.634], [-4.657, 13.969, 17.423], [-3.646, 17.784, 17.389], [-6.123, 16.455, 17.384], [-2.536, 21.742, 17.438], [-5.019, 20.432, 17.491], [-7.63, 18.925, 17.433], [-10.044, 17.56, 17.404], [-3.934, 24.389, 17.4], [-6.342, 23.032, 17.428], [-8.957, 21.52, 17.497], [-11.442, 20.197, 17.444], [-7.863, 25.494, 17.385], [-10.338, 24.146, 17.393], [-1.961, 23.846, 19.249], [-5.552, 18.459, 19.249], [-8.066, 17.023, 19.249], [-4.475, 22.41, 19.249], [-6.989, 20.973, 19.249], [-9.503, 19.537, 19.249], [-12.016, 18.1, 19.249], [-5.912, 24.923, 19.249], [-8.425, 23.487, 19.249], [-10.939, 22.05, 19.249], [-4.116, 15.946, 19.249], [-9.862, 26.001, 19.249], [-3.039, 19.896, 19.249], [-4.655, 13.97, 21.212], [-3.577, 17.921, 21.212], [-6.091, 16.484, 21.212], [-2.5, 21.871, 21.212], [-5.014, 20.434, 21.212], [-7.528, 18.998, 21.212], [-10.041, 17.562, 21.212], [-3.936, 24.385, 21.212], [-6.45, 22.948, 21.212], [-8.964, 21.512, 21.212], [-11.478, 20.075, 21.212], [-7.887, 25.462, 21.212], [-10.4, 24.026, 21.212]]}, "work_of_adhesion_is_capped": "The calculated work to part is larger than the metal's own work of cohesion, so the work of adhesion is the latter. The work to part is the interface's, and a margin of under about 0.1 J/m² doesn't settle which would break first.", "notes_on_the_results": {"known_limit": "The work to part is the strained film's, while the metal's surface energy is the unstrained one. The contact angle, the cap on the work of adhesion and any interface energy therefore mix the two, and may be biased where the strain changes the film's area by over 5%, as it does in this cell. The size of that bias wasn't calculated. ", "warnings": ["By PET-MAD's energies of known phases, these two would react, by 0.46 eV an atom. This is their contact before any new phase has grown."]}, "run_times": ["search of a film's placings with PET-MAD (132 atoms): 85 s on 16 vCPUs (AMD EPYC).", "r²SCAN+rVV10 relaxation of a slab, 5 runs (52 to 132 atoms): 106 to 1,191 s each on 16 vCPUs (AMD EPYC, Intel Xeon)."]}